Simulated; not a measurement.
{"material": "amorphous SiO₂/largely crystalline HfO₂ with an oxide layer of 75% Sc and 25% In", "family": "dipole layers between amorphous silica and largely crystalline hafnia", "design": {"dopant": "Sc", "codopant": "In", "share": 25}, "added_cations_1e14_per_cm2": {"In": 1.81, "Sc": 5.44}, "method": "Learned potentials made this structure. NEP89 quenched the two films, and PET-MAD relaxed them, and then, with every mass set to 25 u, melted the middle of the stack at 5000 K, held it at 3200 K for 4.5 ps, cooled it to 1400 K in 9 ps and then to 100 K, and relaxed it. r²SCAN in our DFT code at 500 eV (PAW, Γ point, dipole correction) then relaxed it for up to 12 steps, towards 0.12 eV/Å. Atoms tagged 0 stayed where the potentials put them, and those tagged 2 moved as one body. The undoped stacks' and crystalline oxides' values were calculated beforehand in our DFT code, with the same PAW files. A threshold shift is the vacuum step of a blank, which is the same stack with a layer of HfO₂, less this stack's.", "check_against_measurements": {"summary": "This method missed its check against measured shifts twice. At first, against the stack with no layer, only three of La, Al, Y, Mg and Sc had the right sign, where four were asked. The blank was brought in after that, and Ti, Ta, Sr and three lanthanides were tried, the last with Y standing in for them in the melt. Differences between layers were then 0.32 V off (root mean square), where 0.25 was allowed and predicting no change gives 0.44. Against the blank, ten of the 11 shifts were too negative, and two of the three measured as positive weren't reproduced. The most negative shift was about twice the largest reported for it, and for the four new elements with negative measured shifts, differences were no better than predicting none. So the check supports a large change's direction, and not its size. Most measured doses are unknown, and two values are inferred from abstracts. The other elements, and the gap, thickness and energy, are unchecked.", "properties": {"threshold shift": {"bar": "missed, with differences between layers 0.32 V off, where 0.25 was allowed and predicting no change gives 0.44, and two of three measured positive shifts not reproduced", "least_change_taken_as_resolved": "0.75 V"}}}, "limits": "There is no silicon channel, gate metal or fixed charge, and the layer was put at the interface by hand. The potentials have no explicit long-range electrostatics. PET-MAD's energies favour large dipoles more than r²SCAN's do, so it probably exaggerates differences between layers. The slab's free faces can set its gap. The melt's height is fixed by an assumed volume for each oxide, which the added thickness mostly repeats.", "zero_of_the_shifts": "The blank only adds HfO₂ to HfO₂, which should shift nothing, yet its vacuum step lies 0.26 ± 0.05 V from that of the stack with no layer, for an unknown cause. So the zero of these shifts is unsure by about that much, and those from the blank were mostly more negative than the measured ones. This layer's mean shift is negative from the blank and positive from the stack with no layer, so the calculation doesn't show which way it moves a threshold.", "cells": 124, "threshold_shift_V": {"mean": -0.006, "standard_error": 0.071}, "added_thickness_angstrom": {"mean": 2.197, "standard_error": 0.023}, "slab_gap_r2SCAN_plus_HSE06_opening_eV": {"mean": 4.73, "standard_error": 0.055}, "energy_per_cation_from_crystalline_oxide_eV": {"mean": 0.263, "standard_error": 0.029}, "single_cells_shifts_V": [0.11, 0.47, 0.28, -0.46, -0.56, 0.48, 0.08, 1.33, 0.84, 0.63, -1.65, 0.47, -0.83, -0.22, 0.3, 0.1, -1.1, 0.18, 1.78, 1.27, 0.2, 0.01, -0.56, 0.78, -0.4, 1.47, 0.1, -1.3, -0.29, -0.23, -0.11, -0.41, -0.92, 0.28, 1.41, -0.44, -0.7, -0.02, 0.64, -0.0, -0.1, 1.44, -0.93, 0.26, -0.11, 1.03, 0.77, 1.24, 1.47, -0.53, -0.4, 0.07, -0.17, 1.53, -1.26, 0.71, -1.49, -1.24, -0.93, -0.33, 0.11, 0.28, -0.26, -1.32, -0.4, 1.33, 0.25, 0.02, 0.0, 0.43, 0.21, 0.59, -0.06, 0.22, -1.34, -0.83, -0.81, 0.15, -1.53, -0.29, 0.09, -0.89, 0.39, -0.39, -1.95, -0.1, -0.13, -0.49, 0.83, -0.09, 1.05, -0.31, 0.31, 0.08, -2.49, 0.87, -0.74, -0.98, -0.7, -1.41, 0.84, 0.64, -0.39, 0.39, -0.07, 0.45, -0.46, 0.71, -0.08, 0.23, 0.98, 0.68, 0.85, 0.33, -0.06, -0.85, -0.16, 0.26, -0.05, -0.41, 0.01, 1.17, -0.35, 0.76], "report": "Means over 124 cells, each ± its standard error. Learned potentials melted, quenched and relaxed them, and r²SCAN relaxed their middles further.\nLeft out: 2 because the gap was under 0.2 eV; 2 because an atom of the melt reached an outer face.\nThreshold shift from the blank: −0.01 ± 0.07 V. Single cells scatter by 0.79 V, with quartiles of −0.42, +0.00 and +0.47 V.\nThat is a dipole of −0.00 ± 0.03 D for each added cation, counted positive where the hafnia's side is positive.\nFrom the stack with no layer, the shift would be +0.26 ± 0.07 V. The check against measurements didn't settle which zero is better.\nFormal ionic charges on the same atoms, with no electronic screening, would give +0.06 ± 0.30 V from the blank.\nIn 4 of the cells, HSE06 at fixed atoms moves the shift by −0.00 ± 0.01 V. That isn't included.\nNo measured shift was compared for In.\nMeasured with Sc alone, in other stacks: −0.05 V for a whole film of its oxide, with fixed charge taken out (Adachi et al., ECS Transactions 11(4), 157, 2007).\nIn: effective coordination number 4.6, with In–O bonds of 2.12 Å. Of its oxygens, 46% also bind Si and 52% Hf. Its depths have a standard deviation of 1.9 Å.\nSc: effective coordination number 4.8, with Sc–O bonds of 2.07 Å. Of its oxygens, 42% also bind Si and 61% Hf. Its depths have a standard deviation of 1.8 Å.\nAgainst the stack with no layer, Si–O–Si bridges change by −2.7 ± 0.2 a cell, and oxygens on just one Si by +5.5 ± 0.4. Against the blank, whose HfO₂ itself opens about two bridges, they change by −0.6 ± 0.2 and +1.4 ± 0.4.\nThickness added to the stack with no layer: +2.20 ± 0.02 Å. The melt was held 2.26 Å taller, by an assumed 31.1 Å³ for each added cation with its oxygen, so this thickness mostly repeats an input.\nGap of the whole slab: 4.73 ± 0.06 eV, against 5.09 in the blank. It is r²SCAN's mean of 3.61 eV, plus the 1.12 eV that HSE06 adds in 4 of the cells.\nIn r²SCAN the highest filled state lies 95% on O, with 31% in the two unmelted outer layers. In r²SCAN the lowest empty state lies 48% on O, 23% on In, 17% on Hf, 8% on Sc, with 16% in the two unmelted outer layers. A state's shares are as our DFT code divides it among the atoms, and another division would give other shares.\nEnergy to take in a cation from In₂O₃ (space group 206, relaxed in r²SCAN in VASP) and Sc₂O₃ (space group 206, relaxed in r²SCAN in VASP): +0.26 ± 0.03 eV. It includes what the fast quench leaves in the glass.\nr²SCAN's root mean square force on the melted atoms was 0.17 eV/Å before it relaxed them. The largest force left in a cell has a median of 0.11 eV/Å, and is at most 1.55.", "run_times": ["melt and quench of 2 cells with the learned potential PET-MAD, 64 runs (164 atoms): 2,433 to 5,319 s each on 4 vCPUs (AMD EPYC, Intel Xeon).", "r²SCAN relaxation in our DFT code, 126 runs (164 atoms): 102 to 1,076 s each on 16 vCPUs (AMD EPYC, Intel Xeon).", "HSE06 single point in our DFT code, 4 runs (164 atoms): 652 to 1,494 s each on 16 vCPUs (AMD EPYC, Intel Xeon)."]}